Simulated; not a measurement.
{"formula": "Li2MnSnO4", "space_group": "I-4m2", "property": "refractive index and optical absorption", "method": {"name": "r²SCAN+U by independent particles, moved to HSE06's gap, without excitons, local fields, phonons or spin–orbit coupling", "program": "dft", "known_error": "We have no test on magnets, and in our tests on 54 other crystals with direct gaps over 1.2 eV, it missed the refractive index measured below the gap by 3% on average."}, "notes": ["In a magnet one shift for all transitions is crude, and those within an ion's own shell, which colour many such crystals, are missing.", "The onsets share the error of HSE06's gap. In our tests on eight chalcogenides of divalent manganese, HSE06 missed the measured gap by 0.3 eV on average, and was about 1 eV too narrow in the one oxide.", "The remaining notes are on the crystal's structure and ground state.", "In our tests on oxides of divalent Mn or Ni, the gap in r²SCAN with a U was mostly too narrow, by up to 1.8 eV.", "r²SCAN+U can choose the wrong magnetic order, or give one to a crystal that really has none."], "caution": "The crystal's structure or ground state is in some doubt; see the notes after the results.", "values": {"refractive_index_at_long_wavelengths": 1.92, "electronic_permittivity": 3.67, "refractive_index_at_589_nm": 1.98, "refractive_index_at_589_nm_by_polarisation": {"across c": 1.97, "along c": 2.01}, "birefringence_at_long_wavelengths": 0.018, "birefringence_at_589_nm": 0.038, "abbe_number": null, "onset_of_direct_absorption_at_1_per_μm_eV": 2.54, "onset_above_band_gap_eV": 0.51, "onset_of_direct_absorption_at_10_per_μm_eV": 5.06, "direct_absorption_at_589_nm_per_μm": 0, "efficiency_of_an_ideal_solar_cell_0.5_μm_thick_by_direct_absorption_percent": 10.9}, "structure": {"cell": {"a": 4.199, "c": 9.438}, "sites": [["Li", "2a", 0, 0, 0], ["Li", "2c", 0, 0.5, 0.25], ["Mn", "2b", 0, 0, 0.5], ["Sn", "2d", 0, 0.5, 0.75], ["O", "4e", 0, 0, 0.2549], ["O", "4f", 0, 0.5, 0.5357]], "relaxed_in": "r²SCAN+U (U = 1.7 eV on Mn)", "starting_structure": "a calculated one from the Materials Project"}, "ground_state": {"method": "r²SCAN+U", "program": "dft", "energy_above_hull_meV_per_atom": 25, "magnetic_order": "antiferromagnetic"}, "notes_on_the_results": {"notes": ["Every transition is moved up by 0.88 eV, which makes the least direct gap 2.17 eV, as in HSE06. The band gap in HSE06 is 2.03 eV, and without phonons nothing is absorbed between the two.", "The transition across r²SCAN+U's least direct gap is weak: its Kane energy 2|p|²/m is 0.14 eV, as a mean over polarisations (0.00 across c and 0.43 along c). The first transition at that point whose mean Kane energy is 1 eV or more lies 2.60 eV higher.", "Direct absorption that is under 1 per μm, but can still matter in a thick piece, begins at the least direct gap of 2.17 eV.", "Some polarisation reaches 1 per μm at 2.22 eV, and at 2.68 eV all of them do, a spread of 0.45 eV. By axis, it is first reached at 2.67 eV across c and 2.22 eV along c. In between, the strongest absorption falls back to 1.5 per μm, at 2.67 eV.", "Up to 9 eV, the mean ε₂, smoothed by 0.1 eV, has peaks of 1.8 at 5.8 eV, 3.2 at 7.4 eV and 4.0 at 8.4 eV.", "The mean index rises by 0.0391 from 656 to 486 nm, for an Abbe number of 25.1, which doesn't count, since the crystal absorbs at or near those wavelengths.", "Sunlight (AM1.5G) offers 13.9 mA/cm² above the band gap of 2.03 eV, of which a film 500 nm thick on a mirror, with no reflection at its front, absorbs 6.9 by direct transitions. With only the radiative loss of a perfect absorber with that gap, a film's efficiency would be 10.9%.", "The remaining notes are on the crystal's structure and ground state.", "Learned potentials relaxed some other structures of this formula and put them higher, and DFT didn't calculate them, so one may still be lower."]}, "run_times": {"this_property": ["HSE06 single point with band energies (16 atoms, 48 k-points, bands at 4 k-points, spin-polarised): 37 s on 16 vCPUs (Intel Xeon).", "r²SCAN+U single point with independent-particle optics (16 atoms, 240 k-points, 120-point k-mesh for the optics, 110 bands, k·p interpolation between the k-points, spin-polarised): 81 s on 16 vCPUs (Intel Xeon).", "r²SCAN+U single point with independent-particle optics (16 atoms, 240 k-points, 1 k-point for the optics, 30 empty bands, spin-polarised): 45 s on 16 vCPUs (Intel Xeon).", "Together these used 43 vCPU-minutes."]}}